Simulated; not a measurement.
{"formula": "KSnCl3", "space_group": "R3c", "property": "electric field gradients and quadrupole couplings", "method": {"name": "r²SCAN+rVV10", "program": "dft", "known_error": "In our tests on 74 crystals, 83 quadrupole couplings of various elements lay typically 10% from the measured ones, and within 25% four times in five, though small ones can be far off."}, "notes": ["The gradients are for atoms at rest. Vzz is the tensor's principal value of largest size. A coupling is the size of eQVzz/h, for the isotope's tabulated quadrupole moment Q (Stone, IAEA, INDC(NDS)-0833, 2021).", "Spin–orbit coupling is left out, which can move the gradients at and beside Sn. In our tests it moved some heavy elements' by next to nothing, and Bi's in Bi₂Se₃ by over half.", "The remaining notes are on the crystal's structure and ground state.", "The gap of a halide in r²SCAN+rVV10 is typically 25 to 35% too narrow, by our tests.", "With spin–orbit coupling a gap in r²SCAN+rVV10 is usually too narrow, so it needn't be nearer the real one than the gap without."], "caution": "The crystal's structure or ground state is in some doubt; see the notes after the results.", "structure": {"cell": {"a": 8.018, "c": 16.477}, "sites": [["K", "6a", 0, 0, 0], ["Sn", "6a", 0, 0, 0.244], ["Cl", "18b", 0.0834, 0.4, 0.3168]], "relaxed_in": "r²SCAN+rVV10", "starting_structure": "a calculated one, made by putting other elements into a structure from the Materials Project or the Crystallography Open Database and relaxing it with the learned potential PET-OMat"}, "values": {"sites": {"K": {"Vzz_1e21_V_per_m2": 1.18, "asymmetry": 0.0, "isotope": "39K", "quadrupole_coupling_size_MHz": 1.72, "highest_NQR_line_MHz": 0.861}, "Sn": {"Vzz_1e21_V_per_m2": -12.7, "asymmetry": 0.0}, "Cl": {"Vzz_1e21_V_per_m2": 10.9, "asymmetry": 0.19, "Vzz_axis": "towards a neighbouring Sn", "isotope": "35Cl", "quadrupole_coupling_size_MHz": 21.5, "highest_NQR_line_MHz": 10.8}}}, "ground_state": {"method": "r²SCAN+rVV10", "program": "dft", "energy_above_hull_meV_per_atom": 26, "magnetic_order": "none"}, "notes_on_the_results": {"notes": ["By Löwdin's projections, Cl's p orbital along the axis of Vzz holds 1.69 electrons, and the two across it 1.93 each on average. These counts move charge from anions to cations, so they compare only between sites with like neighbours, and to about 0.03 electron. In our tests such counts followed large changes of a gradient, but not always those of about 10%.", "The remaining notes are on the crystal's structure and ground state.", "The crystal's relaxation moved far from the starting structure.", "Another structure of this formula, one built by analogy in space group Pnma, lies 24 meV per atom below the crystal."]}, "run_times": {"this_property": ["r²SCAN+rVV10 single point with electric field gradients (10 atoms, 175 k-points): 25 s on 4 vCPUs (Intel Xeon).", "r²SCAN+rVV10 single point (10 atoms, 175 k-points): 31 s on 4 vCPUs (Intel Xeon).", "Together these used 3.7 vCPU-minutes."]}}